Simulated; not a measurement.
{"formula": "Ag5In3", "space_group": "Cmmm", "property": "Bader charges", "method": {"name": "r²SCAN, with Bader's analysis of the density", "program": "our DFT code", "known_error": "In our tests on over 100 crystals, our DFT code's and VASP's mean charges of an element differed by 0.01 e in the median, and by about 0.3 e at most, in perchlorates, where our DFT code's match a calculation with all the electrons."}, "notes": ["Sites are numbered by element in the order of the structure's list, and are given only where an element's atoms differ by 0.05 e or more.", "A Bader charge is not an oxidation state: in a salt it's usually smaller, and in an alloy it also counts how the atoms share the space.", "Our own script averages the atoms' charges, and gives any maximum of the density on a bond between two like atoms of a non-metal or metalloid to those atoms.", "Electrons between the atoms, as in an electride, count as an atom's unless the density has a maximum there."], "caution": "The crystal's structure or ground state is in some doubt; see the notes after the results.", "values": {"mean_charges_e": {"Ag": -0.18, "In": 0.3}, "charges_of_unlike_sites_e": {"Ag1": -0.14, "Ag2": -0.19, "Ag3": -0.2}, "mean_basin_volumes_Å3": {"Ag": 19.0, "In": 19.6}}, "structure": {"cell": {"a": 8.233, "b": 8.621, "c": 4.338}, "sites": [["Ag", "2a", 0, 0, 0], ["Ag", "4e", 0.25, 0.25, 0], ["Ag", "4h", 0.2576, 0, 0.5], ["In", "2b", 0.5, 0, 0], ["In", "4j", 0, 0.2316, 0.5]], "relaxed_in": "r²SCAN", "starting_structure": "a calculated one from the Alexandria database"}, "ground_state": {"method": "r²SCAN", "program": "our DFT code", "energy_above_hull_meV_per_atom": 41, "magnetic_order": "none"}, "notes_on_the_results": {"notes": ["The remaining notes are on the crystal's structure and ground state.", "Another structure of this formula, one from Alexandria in space group C2/c, lies 17 meV per atom below the crystal."]}, "run_times": {"this_property": ["Our DFT code, r²SCAN single point with Bader charges (8 atoms, 600 k-points): 38 s on 4 vCPUs (Intel Xeon)."]}}